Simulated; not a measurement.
{"formula": "Ga7AlAs8", "space_group": "F-43m", "property": "a dopant's or impurity's charge states, levels and formation energy", "of": {"defect": "La on Ga's site", "site": ["Ga", "4a", 0, 0, 0]}, "series": ["Guests on Ga's site in Ga7AlAs8 (F-43m)", "La on Ga's site in different crystals"], "results": {"r²SCAN": {"method": {"name": "r²SCAN supercell at one k-point, searched from several starting structures in PBEsol, corrected for its size, and set against HSE06's band edges, with the energies of the states that are stable or nearly so from a larger supercell of 128 atoms at four k-points", "program": "VASP 6.6.1 for the supercells and the alignment of the band edges, and our DFT code for the host's permittivities, gap in HSE06 and competing phases, with our own scripts for the search, the relaxations and the size correction", "known_error": "As it's run here, against 16 measured levels of s and p elements on a site (12 in Si or Ge), this method was 0.09 eV off on average, or 7% of the gap (34% at worst), where guessing mid-gap is 31% off. That passed our mark. It gave no value for 2 more. The tests of the method as it's run here weren't blind: the calculation, and our rules for which values count, were refined after results on those cases had been seen, though nothing was fitted to them. Formation energies were checked only for 8 interstitial 3d metals in Si, and were 0.43 eV (16%) from measured ones on average, and mostly too low.", "formation_energies": "They are VASP's, all raised by 0.01 eV, which is our DFT code's difference from it on single points at a charge of 0, each with its own elements. That is because VASP's PAW files here are lighter."}, "values": {"host_band_gap_in_HSE06_eV": 1.48, "stable_charges": [0], "transition_levels": [], "formation_energy_with_fermi_level_at_valence_band_top_eV": {"+2": 3.29, "+1": 3.01, "0": 2.95}, "formation_energy_with_fermi_level_in_mid_gap_eV": 2.95, "growth_for_these_energies": {"favours_the_defect": "most", "chemical_potentials_from_elements_at_0_K_eV": {"La": -2.77, "Ga": -0.02}, "in_equilibrium_with": ["solid GaAs from the Materials Project", "solid LaAs from the Materials Project"]}}, "bader_charges": {"method": "Bader's partition of r²SCAN's density in our DFT code, on VASP's structures and spins, in units of e. They are usually much smaller than formal charges.", "by_the_cell's_charge": {"0": {"guest": 1.58, "atom_that_it_replaces": 0.77, "nearest_neighbours": [{"element": "Ga", "count": 3, "mean_charge": 0.69, "in_the_perfect_crystal": 0.77}, {"element": "As", "count": 4, "mean_charge": -0.91, "in_the_perfect_crystal": -0.77}]}}}, "second_code": {"method": "Our DFT code repeated the stable states in r²SCAN as single points on VASP's structures and spins, with its own PAW files and its own energies of the elements. It then searched each for a lower electronic state, with the spin free and the atoms held. The structures, the band edges, any change in a larger supercell and any hydrogen-like estimate are taken from the first calculation, so those aren't checked.", "formation_energy_from_the_elements_in_mid_gap": {"VASP_eV": 0.2, "dft_eV": 0.21, "difference_as_percent": 4.0}, "search_by_charge": {"0": "It found no state more than 0.05 eV lower."}}}, "HSE06": {"method": {"name": "HSE06 supercell at one k-point, with the atoms relaxed from where r²SCAN left them after a search in PBEsol, and corrected for its size, with r²SCAN's changes of energy in a larger supercell of 128 atoms at four k-points", "program": "Our DFT code, after the semilocal runs in VASP 6.6.1, with our own scripts for the search, the relaxations and the size correction", "known_error": "As it's run here, against 18 measured levels of s and p elements on a site (13 in Si or Ge), this method was 0.08 eV off on average, or 9% of the gap (36% at worst), and mostly too high, where guessing mid-gap is 32% off. That passed our mark. The tests of the method as it's run here weren't blind: the calculation, and our rules for which values count, were refined after results on those cases had been seen, though nothing was fitted to them."}, "values": {"host_band_gap_eV": 1.48, "stable_charges": [0], "further_charges_may_be_stable": true, "transition_levels": []}}, "DD-RSH-CAM": {"method": {"name": "DD-RSH-CAM supercell at one k-point, with the atoms relaxed from where r²SCAN left them after a search in PBEsol, and corrected for its size, with r²SCAN's changes of energy in a larger supercell of 128 atoms at four k-points", "program": "Our DFT code, after the semilocal runs in VASP 6.6.1, with our own scripts for the search, the relaxations and the size correction", "known_error": "As it's run here, against 16 measured levels of s and p elements on a site (13 in Si or Ge), this method was 0.10 eV off on average, or 10% of the gap (42% at worst), and mostly too high, where guessing mid-gap is 31% off. That passed our mark. It gave no value for 2 more. The tests of the method as it's run here weren't blind: the calculation, and our rules for which values count, were refined after results on those cases had been seen, though nothing was fitted to them."}, "values": {"host_band_gap_eV": 1.71, "stable_charges": [0], "further_charges_may_be_stable": true, "transition_levels": []}}}, "agreement": "The functionals r²SCAN, HSE06 and DD-RSH-CAM agree that this defect stays neutral, with no donor or acceptor level. Further charges may be stable in HSE06 and DD-RSH-CAM. These results aren't independent: the hybrids start from r²SCAN's structures and spins, or from each other's, and try no other charge, and r²SCAN takes HSE06's band edges.", "formation_energy_from_the_elements_in_mid_gap": {"about": "The guest comes from its element at 0 K, and any atom that it replaces returns to its own, so no compound limits their chemical potentials. The Fermi level is in the middle of HSE06's gap, and each method has its own lowest charge there. The elements have r²SCAN's structures and magnetic orders in each method, but for weak moments and moves worth under 0.05 eV, and any change that r²SCAN found in a larger supercell is added in each. Unless it's noted otherwise, the r²SCAN and rev-vdW-DF2 values are VASP's, shifted by our DFT code's difference from it on single points in r²SCAN. The HSE06 value comes from the same code and supercells as its levels, with no dispersion forces. The rev-vdW-DF2 value comes from single points in VASP on r²SCAN's structures and spins, at each charge within 0.5 eV of the lowest in r²SCAN. HSE06's and rev-vdW-DF2's formation energies haven't been checked against measurements. HSE06's value rests on elemental La, and a hybrid is poorly suited to a metal with partly filled d bands.", "r²SCAN": {"program": "VASP, shifted towards our DFT code", "charge": 0, "energy_eV": 0.21}, "HSE06": {"program": "our DFT code", "charge": 0, "energy_eV": 0.33, "by_charge_with_fermi_level_at_valence_band_top_eV": {"0": 0.33}}, "rev-vdW-DF2": {"program": "VASP, shifted towards our DFT code", "charge": 0, "energy_eV": 0.35}, "agreement": {"on_the_sign": "they agree", "spread_eV": 0.14, "spread_as_percent_of_the_mean_size": 47}}, "explaining_quantities": {"about": "These are for the first supercell, and the charges that came out stable, except those whose energy is only an estimate. Each functional relaxes from the last one's structure, and stops once it's predicted to gain under 8 meV more (16 in r²SCAN, after its first step), so distances may be a few hundredths of an Å off its own minimum, or still the last one's. One k-point can split bonds that should be equal, by as much as 6% for a soft centre in a narrow gap, and so a splitting of that size doesn't show a real distortion. A guest's move off its site may be false too. Orbitals are Kohn–Sham ones at the supercell's one k-point, which misses the band edges, and count from that functional's own valence-band top with no correction for the cell's charge, so they aren't transition levels. The nearest atoms needn't all be bonded.", "host_band_edges_on_r²SCAN's_structure_with_the_mean_potentials_aligned": {"r²SCAN": {"valence_band_top_eV": 0.0, "conduction_band_bottom_eV": 1.06}, "HSE06": {"valence_band_top_eV": -0.17, "conduction_band_bottom_eV": 1.31}}, "host_static_permittivity_in_r²SCAN_principal_values": [13.1, 13.1, 13.1], "r²SCAN": {"moments_and_shares": "within VASP's atomic spheres", "nearest_atoms_of_the_replaced_atom_Å": {"As": [2.45, 2.46, 2.46, 2.46]}, "by_charge": {"0": {"nearest_atoms_Å": {"As": [2.77, 2.77, 2.77, 3.21], "Ga": [3.31, 3.31, 3.31]}, "guest_off_its_site_Å": 1.12, "largest_move_of_a_host_atom_Å": 0.43, "the_cell's_moment_μB": 0, "highest_filled_orbital": {"eV": -0.12, "percent_on_the_guest": 9}, "lowest_empty_orbital": {"eV": 1.59, "percent_on_the_guest": 1}}}}, "HSE06": {"moments_and_shares": "Hirshfeld's and Voronoi's, in our DFT code", "nearest_atoms_of_the_replaced_atom_Å": {"As": [2.45, 2.46, 2.46, 2.46]}, "by_charge": {"+1": {"is_settled": false, "nearest_atoms_Å": {"As": [2.79, 2.79, 2.83, 3.12], "Ga": [3.32, 3.41, 3.42]}, "guest_off_its_site_Å": 1.03, "largest_move_of_a_host_atom_Å": 0.7, "the_cell's_moment_μB": 1, "moment_on_the_guest_μB": 0.12, "highest_filled_orbital": {"eV": -0.2, "percent_on_the_guest": 4}, "lowest_empty_orbital": {"eV": 0.27, "percent_on_the_guest": 10}}, "0": {"nearest_atoms_Å": {"As": [2.77, 2.77, 2.77, 3.17], "Ga": [3.32, 3.32, 3.32]}, "guest_off_its_site_Å": 1.1, "largest_move_of_a_host_atom_Å": 0.44, "the_cell's_moment_μB": 0, "highest_filled_orbital": {"eV": -0.14, "percent_on_the_guest": 6}, "lowest_empty_orbital": {"eV": 2.01, "percent_on_the_guest": 1}}}}, "DD-RSH-CAM": {"moments_and_shares": "Hirshfeld's and Voronoi's, in our DFT code", "nearest_atoms_of_the_replaced_atom_Å": {"As": [2.46, 2.46, 2.46, 2.46]}, "by_charge": {"+1": {"is_settled": false, "nearest_atoms_Å": {"As": [2.79, 2.79, 2.82, 3.07], "Ga": [3.32, 3.41, 3.42]}, "guest_off_its_site_Å": 1.04, "largest_move_of_a_host_atom_Å": 0.7, "the_cell's_moment_μB": 1, "moment_on_the_guest_μB": 0.12, "highest_filled_orbital": {"eV": -0.19, "percent_on_the_guest": 5}, "lowest_empty_orbital": {"eV": 0.38, "percent_on_the_guest": 10}}, "0": {"nearest_atoms_Å": {"As": [2.77, 2.77, 2.77, 3.12], "Ga": [3.32, 3.32, 3.32]}, "guest_off_its_site_Å": 1.1, "largest_move_of_a_host_atom_Å": 0.44, "the_cell's_moment_μB": 0, "highest_filled_orbital": {"eV": -0.12, "percent_on_the_guest": 6}, "lowest_empty_orbital": {"eV": 2.12, "percent_on_the_guest": 1}}}}}, "structure": {"host": {"relaxed_in": "r²SCAN", "relaxed_by": "our DFT code", "cell": {"a": 11.34}, "sites": [["Ga", "4a", 0, 0, 0], ["Ga", "24g", 0.0002, 0.25, 0.25], ["Al", "4b", 0.5, 0.5, 0.5], ["As", "16e", 0.3751, 0.3751, 0.3751], ["As", "16e", 0.875, 0.875, 0.875]], "starting_structure": "an ordered model of a disordered alloy, made by putting other elements into a structure from the Materials Project or the Crystallography Open Database and relaxing it with the learned potential PET-OMat"}, "defect_in_r²SCAN": {"supercell_vectors_Å": [[0.0, 11.34, 0.0], [-11.34, 0.0, 0.0], [0.0, 0.0, 11.34]], "the_16_nearest_atoms_from_the_guest_by_charge_Å": {"0": [["As", -0.95, 2.42, 0.95], ["As", 2.42, -0.95, 0.95], ["As", -0.95, -0.95, -2.42], ["As", 1.85, 1.85, -1.85], ["Ga", -2.27, 0.79, 2.27], ["Ga", 0.8, -2.27, 2.27], ["Ga", -2.27, -2.27, -0.8], ["As", -0.73, -0.73, 3.54], ["As", -0.73, -3.55, 0.73], ["As", -3.55, -0.73, 0.73], ["Ga", -2.26, 3.6, -0.68], ["Ga", 0.68, 3.6, 2.26], ["Ga", 0.68, -2.26, -3.6], ["Ga", -2.26, 0.68, -3.6], ["Ga", 3.6, 0.68, 2.26], ["Ga", 3.6, -2.26, -0.68]]}}}, "notes": {"on all the methods": ["Charges from +2 to −2 were calculated, in a supercell of 64 atoms whose images lie 11.3 Å apart. There, at one mean-value k-point, away from Γ, VASP relaxed 70 defect structures with PBEsol, and then, with r²SCAN, the best at each charge that the defect held. A relaxation stops, often at its first step in the second functional, once it is predicted to gain under 4 meV more in the first or 8 meV in the second (16 after its first step), and that gain is counted. One that runs out of steps may have up to 50 meV left. The size correction (after Kumagai and Oba) uses a static permittivity of 13.1. Of the structures in PBEsol, 28 began from random distortions on the reported site, at charges of +2, +1 and 0. Where PBEsol left other forms near the best there, the lowest few were relaxed in r²SCAN too. Last, four in PBEsol began from the best structure of a nearby charge. That stage found no clearly lower state that is counted. Since the first supercell's size can decide between close structures, four more of them, at charges of +1 and 0, were relaxed in r²SCAN in a larger one too. No clearly lower state came of that. Each of two sites of Ga had its own search through the charges. The numbers here are for the site Ga1, on which the defect costs least in r²SCAN, to within 0.1 eV, in mid-gap.", "The levels on the other site are only for information, and are from r²SCAN's energies in the first supercell, counted from HSE06's valence-band top. On Ga2 it costs 0.02 eV more in mid-gap, and has no level in the gap.", "An electron that might trap itself beside it wasn't sought.", "Only the nearest neighbours are listed, so longer bonds may be left out.", "An element's sites are numbered in the order in which the structure lists them.", "Every value leaves out spin–orbit coupling, which in r²SCAN narrows the host's gap by 0.10 eV (10%).", "The host was relaxed with its symmetry kept. On a coarser k-mesh that both codes took, VASP's gap with the supercell's PAW files differs from our DFT code's in HSE06 by −0.015 eV (−1.0%), and in DD-RSH-CAM by −0.066 eV (−3.8%). The conduction-band bottom is set by our DFT code's gap, so depths below it from VASP's cells would change by as much against VASP's own.", "DD-RSH-CAM's share of exact exchange comes from the electronic permittivity in r²SCAN, and wasn't made self-consistent. Fitted to the screening in the random-phase approximation on r²SCAN's bands, its inverse range is 1.20 Å⁻¹.", "The search can still miss a lower structure. In 91 settled defects of a random sample, twelve further random starting structures at each charge that they held lowered the least energy at some Fermi level by over 0.1 eV in 11, in r²SCAN's first supercell. The median of those falls was 0.4 eV (17% of the gap), and the largest 1.9 eV. Counting unstable charges too, 27 of 424 states fell by over 0.1 eV. This record's values include no such further random structures.", "To scale any error here, 0.1 eV is 6.7% of this crystal's gap in HSE06. The tests and other runs of ours that the methods' notes cite mostly used earlier builds of the programs."], "on r²SCAN": ["Aligned by the mean electrostatic potential, HSE06's valence-band top lies 0.17 eV below r²SCAN's, and its conduction-band bottom 0.25 eV above r²SCAN's, whose gap is 1.06 eV with the supercell's settings. Unless it is said below, a deep level stays put while those edges move, so its depth changes by that edge's shift.", "With r²SCAN, VASP also relaxed the states that are stable or nearly so in a larger supercell, of 128 atoms whose images lie 16.0 Å apart, and corrected them likewise. That changed their energies by +0.16 eV at +1 and +0.22 eV at 0. In that cell they and the perfect crystal were last relaxed with four k-points in place of one, which by itself changed their energies by up to 0.05 eV, except that a state with a trapped or a widely spread carrier kept one, and takes that change from a state without it. The results include those changes, while the structures are the first cell's. Any other charge takes the change of the nearest one that was repeated. Counting from the valence-band top, the first cell alone gave no level in the gap. A still larger cell might move the formation energy by up to as much again, either way.", "The defect is neutral at every Fermi level, with no level in the gap. No positive state was found to be stable in the gap (though the crossing (+1/0) lies only 0.06 eV inside the valence band).", "At a charge of 0, it has 4 As at 2.77 to 3.21 Å and 3 Ga at 3.31 Å, where Ga had 4 As at 2.46 Å, and lies 1.1 Å off the site.", "At a charge of +2 it or the atoms near it can rearrange, but the best such structure that was found misses being stable by 0.34 eV where it comes nearest: it has 4 As at 2.81 to 2.99 Å, where Ga had 4 As at 2.46 Å, and lies 1.0 Å off the site, and 2 As atoms have moved 0.8 Å away from the defect's site.", "These energies put the crystal 2 meV per atom above its competing phases of other formulas, which is within the functional's error, so it is taken as level with them, which narrows the chemical potentials' range or fixes them.", "Where La has a partly filled d or f shell, its levels are less sure, since r²SCAN misplaces such a shell.", "The supercell's shape and volume were held, and the strain around this La reaches its images, so the formation energies may be too high or too low.", "At a charge of +1, where it isn't stable, the last carriers may be the band's own, which only so small a cell holds near the defect.", "The chemical potentials rest on energies at 0 K in r²SCAN, by our DFT code, of the elements, the host and any competing phases, each relaxed within its symmetry and searched for lower magnetic states in small cells. Those phases were picked from lists of known and predicted crystals by earlier calculations and learned potentials' estimates, so one may have been missed. Unmeasured cells that seem to be only the host with a little of the guest weren't counted.", "The formation energy depends only on the difference between the two chemical potentials, and other pairs may give the same."], "on HSE06": ["Our DFT code then relaxed the perfect cell and three of the defect's structures in HSE06, on the same lattice. The perfect cell's atoms hardly moved. The valence-band top and the gap of 1.48 eV are HSE06's by our DFT code for the crystal's own cell, whose atoms were relaxed likewise, but on a k-mesh and with its symmetry kept. That hardly changed the gap.", "A carrier is widely spread in the hybrid. In so small a cell such a hole's exchange with itself and the size correction tend to make its level too deep, and it may really be shallow. The levels beside a charge of +1 aren't settled.", "A charge of +1 isn't counted, since its last carriers are probably the band's own, which only so small a cell holds near the defect.", "At each structure's end our DFT code searched for a lower electronic state, with the net spin free. The atoms were held in that search, so it can miss a state that is lower only once they have moved. For the states that count it found none more than 0.03 eV lower.", "With r²SCAN, VASP also relaxed the states that are stable or nearly so in a larger supercell, of 128 atoms whose images lie 16.0 Å apart, and corrected them likewise. That changed their energies by +0.16 eV at +1 and +0.22 eV at 0. In that cell they and the perfect crystal were last relaxed with four k-points in place of one, which by itself changed their energies by up to 0.05 eV, except that a state with a trapped or a widely spread carrier kept one, and takes that change from a state without it. HSE06 wasn't run in that cell, and its energies at those charges are given the same changes. Any other charge takes the change of the nearest one that was repeated.", "As the Fermi level rises through the gap, the defect's charge seems to go from +1 to 0. (+1/0) isn't settled, and came out 0.03 eV above the valence-band top and 1.46 eV below the conduction-band bottom. No negative state was found to be stable in the gap.", "Counting from the valence-band top, the study from r²SCAN's energies, in the same gap, has no level in the gap.", "At a charge of 0, it has 4 As at 2.77 to 3.17 Å and 3 Ga at 3.32 Å, where Ga had 4 As at 2.46 Å, and lies 1.1 Å off the site. At a charge of +1, with one unpaired electron and 40% of the atoms' spin on one As and one La, it has 4 As at 2.79 to 3.12 Å and 1 Ga at 3.32 Å, where Ga had 4 As at 2.46 Å, and lies 1.0 Å off the site, and one As atom has moved 0.7 Å away from the defect's site.", "At a charge of +2 it can rearrange, but the best such structure that was found misses being stable by 0.15 eV where it comes nearest: it has 4 As at 2.81 to 3.00 Å, where Ga had 4 As at 2.46 Å, and lies 1.0 Å off the site, and 2 As atoms have moved 0.8 Å away from the defect's site.", "The defect's own relaxation in HSE06 gained 0.01 eV at +2, 0.02 eV at +1 and 0.01 eV at 0. At a charge of +1 a carrier has a wide orbital, which in so small a cell gains up to 0.09 eV too much by exchange with itself, so it may be bound that much less.", "Where La has a partly filled d or f shell, its levels are less sure, since its starting structures and spins come from semilocal functionals, and a hybrid too can misplace such a shell."], "on DD-RSH-CAM": ["Our DFT code then relaxed the perfect cell and three of the defect's structures in DD-RSH-CAM, on the same lattice. The perfect cell's atoms moved by up to 0.01 Å, which gained 0.00 eV, and the defect's structures were given the same moves beforehand. The valence-band top and the gap of 1.71 eV are DD-RSH-CAM's by our DFT code for the crystal's own cell, whose atoms were relaxed likewise, but on a k-mesh and with its symmetry kept. That hardly changed the gap. DD-RSH-CAM's share of exact exchange falls from 100% at short range to 9% at long range, which is the inverse of the crystal's electronic permittivity, and is half way between at 0.4 Å.", "A carrier is widely spread in the hybrid. In so small a cell such a hole's exchange with itself and the size correction tend to make its level too deep, and it may really be shallow. The levels beside a charge of +1 aren't settled.", "A charge of +1 isn't counted, since its last carriers are probably the band's own, which only so small a cell holds near the defect.", "At each structure's end our DFT code searched for a lower electronic state, with the net spin free. The atoms were held in that search, so it can miss a state that is lower only once they have moved. For the states that count it found none more than 0.03 eV lower.", "With r²SCAN, VASP also relaxed the states that are stable or nearly so in a larger supercell, of 128 atoms whose images lie 16.0 Å apart, and corrected them likewise. That changed their energies by +0.16 eV at +1 and +0.22 eV at 0. In that cell they and the perfect crystal were last relaxed with four k-points in place of one, which by itself changed their energies by up to 0.05 eV, except that a state with a trapped or a widely spread carrier kept one, and takes that change from a state without it. DD-RSH-CAM wasn't run in that cell, and its energies at those charges are given the same changes. Any other charge takes the change of the nearest one that was repeated.", "As the Fermi level rises through the gap, the defect's charge seems to go from +1 to 0. (+1/0) isn't settled, and came out 0.10 eV above the valence-band top and 1.61 eV below the conduction-band bottom. No negative state was found to be stable in the gap.", "Counting from the valence-band top, the study from r²SCAN's energies, in HSE06's gap of 1.5 eV, has no level in the gap.", "At a charge of 0, it has 4 As at 2.77 to 3.12 Å and 3 Ga at 3.32 Å, where Ga had 4 As at 2.46 Å, and lies 1.1 Å off the site. At a charge of +1, with one unpaired electron and 39% of the atoms' spin on one As and one La, it has 4 As at 2.79 to 3.07 Å and 2 Ga at 3.32 to 3.41 Å, where Ga had 4 As at 2.46 Å, and lies 1.0 Å off the site, and one As atom has moved 0.7 Å away from the defect's site.", "At a charge of +2 it can rearrange, but the best such structure that was found misses being stable by 0.05 eV where it comes nearest: it has 4 As at 2.82 to 2.98 Å, where Ga had 4 As at 2.46 Å, and lies 1.0 Å off the site, and 2 As atoms have moved 0.8 Å away from the defect's site.", "The defect's own relaxation in DD-RSH-CAM gained 0.02 eV at +2, 0.03 eV at +1 and 0.02 eV at 0. At a charge of +1 a carrier has a wide orbital, which in so small a cell gains up to 0.15 eV too much by exchange with itself, so it may be bound that much less.", "Where La has a partly filled d or f shell, its levels are less sure, since its starting structures and spins come from semilocal functionals, and a hybrid too can misplace such a shell."]}, "run_times": ["HSE06 single point, with a search for lower states, in our DFT code (64 atoms): 180 s on 8 vCPUs (AMD EPYC).", "HSE06 relaxation, with a search for lower states, in our DFT code, 4 runs (64 atoms): 117 to 722 s each on 8 vCPUs (AMD EPYC, Intel Xeon).", "HSE06 band edges of the host in our DFT code, 2 runs (16 atoms): 17 to 40 s each on 16 vCPUs (AMD EPYC, Intel Xeon).", "HSE06 relaxation of the host's own cell in our DFT code (16 atoms): 37 s on 16 vCPUs (Intel Xeon).", "DD-RSH-CAM single point, with a search for lower states, in our DFT code (64 atoms): 259 s on 8 vCPUs (AMD EPYC).", "DD-RSH-CAM relaxation, with a search for lower states, in our DFT code, 4 runs (64 atoms): 169 to 1,133 s each on 8 vCPUs (AMD EPYC, Intel Xeon).", "DD-RSH-CAM band edges of the host in our DFT code (16 atoms): 20 s on 16 vCPUs (AMD EPYC).", "DD-RSH-CAM relaxation of the host's own cell in our DFT code (16 atoms): 61 s on 8 vCPUs (AMD EPYC).", "DD-RSH-CAM band edges of the host in our DFT code (16 atoms): 48 s on 8 vCPUs (AMD EPYC).", "HSE06 single point of a reference in our DFT code, 2 runs (4 atoms): 23 to 62 s each on 8 vCPUs (AMD EPYC).", "r²SCAN single point, with a search for lower states, in our DFT code, 2 runs (64 atoms): 52 to 79 s each on 8 vCPUs (AMD EPYC, Intel Xeon).", "r²SCAN single point of a reference in our DFT code, 2 runs (4 atoms): 4 to 6 s each on 8 vCPUs (AMD EPYC)."]}